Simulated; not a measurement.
{"formula": "LaAgOTe", "space_group": "P4/nmm", "property": "point defect", "of": {"defect": "Zr on La's site"}, "method": {"name": "r²SCAN supercell at one k-point, searched from several starting structures in PBEsol, corrected for its size, and set against HSE06's band edges", "program": "VASP 6.6.1, with our DFT code for the band edges and the permittivity, and pydefect 0.10.1 for the correction"}, "notes": ["Charges from +1 to −1 were calculated, in a supercell of 48 atoms whose images lie 9.5 Å apart. There, at one mean-value k-point, away from Γ, VASP relaxed nine defect structures with PBEsol, and then, with r²SCAN, the best at each charge that the defect held. A relaxation stops, often at its first step in the second functional, once it is predicted to gain under 4 meV more in the first or 8 meV in the second, and that gain is counted. One that runs out of steps may have up to 50 meV left. The size correction (after Kumagai and Oba) uses a static permittivity of 17 to 21 by axis.", "O₂ is taken as no richer than at 1000 K and 1 bar, and all else is at 0 K.", "Only the nearest neighbours are listed, so longer bonds may be left out.", "The remaining notes are on the crystal's structure and ground state.", "r²SCAN puts Cu's and Ag's filled d levels too high, so such a compound's gap is typically 0.6 to 1.1 eV too narrow, and can close.", "With spin–orbit coupling a gap in r²SCAN is usually too narrow, so it needn't be nearer the real one than the gap without."], "caution": "Some of these results are doubtful; see the notes after them.", "structure": {"origin_choice": 2, "cell": {"a": 4.236, "c": 9.983}, "sites": [["Ag", "2a", 0.75, 0.25, 0], ["La", "2c", 0.25, 0.25, 0.3838], ["O", "2b", 0.75, 0.25, 0.5], ["Te", "2c", 0.25, 0.25, 0.802]], "relaxed_in": "r²SCAN", "starting_structure": "a calculated one, made by putting other elements into a structure from the Materials Project or the Crystallography Open Database and relaxing it with the learned potential PET-OMat"}, "values": {"host_band_gap_eV": 2.4, "stable_charges": null, "transition_levels": [{"charges": "+1/0", "above_valence_band_eV": null, "below_conduction_band_eV": null}, {"charges": "0/-1", "above_valence_band_eV": null, "below_conduction_band_eV": null}], "formation_energy_with_fermi_level_at_valence_band_top_eV": {"+1": 0.29, "0": null, "-1": 3.74}, "formation_energy_with_fermi_level_in_mid_gap_eV": null, "growth_for_these_energies": {"favours_the_defect": "most", "chemical_potentials_from_elements_at_0_K_eV": {"Zr": -3.43, "La": -4.16}, "in_equilibrium_with": ["elemental Ag", "solid ZrO₂ from the Materials Project", "solid LaAgTe₂ from Alexandria"]}, "unpaired_electrons": {"+1": 0, "0": 1, "-1": 0}}, "ground_state": {"method": "r²SCAN", "program": "our DFT code", "energy_above_hull_meV_per_atom": 0, "magnetic_order": "none"}, "notes_on_the_results": {"notes": ["Aligned by the mean electrostatic potential, HSE06's valence-band top lies 0.30 eV below r²SCAN's, and its conduction-band bottom 0.08 eV above r²SCAN's, whose gap is 2.01 eV with the supercell's settings. These values leave out spin–orbit coupling, which narrows the ground state's gap by 0.23 eV. Unless it is said below, a deep level stays put while those edges move, so its depth changes by that edge's shift.", "The charges' crossing (+1/−1) lies 1.73 eV above the valence-band top.", "At a charge of +1, it has 4 O at 2.09 Å, where La had 4 O at 2.41 Å, and lies 0.4 Å off the site. At a charge of −1, it has 4 O at 2.08 to 2.15 Å, where La had 4 O at 2.41 Å, and lies 0.6 Å off the site. At a charge of 0 the defect has the localised electron. 62% of its orbital is on one Zr. The Zr's 4 bonds to O, of 2.09 Å, lengthen by 0.02 Å, and its 5 bonds to Te, of 3.61 to 3.86 Å, change by between −0.18 and +0.17 Å.", "The following capture's numbers are only for information, and aren't settled, since the energy of one of its two charges isn't. At a charge of 0 the defect can capture a hole from the valence-band top, which frees 1.36 eV. The atoms then move, by 3.1 amu^½ Å in mass-weighted distance, and give 0.37 eV to phonons, so the emission peaks at 1.00 eV. Of that relaxation, 0.14 eV is the correction for the cell's size, mostly for the ions' polarisation beyond it. The motion and its forces are only those within the cell. By the forces that set off that motion, the phonons' mean energy is 46 meV, and so the Huang–Rhys factor is 7.9. That makes the band 0.31 eV wide at half its height in the cold, and 0.36 eV at 300 K. The two states' parabolas cross 0.68 eV up, which is the classical barrier to capture without light. Any error in HSE06's gap passes into these energies.", "Where Zr has a partly filled d or f shell, its levels are less sure, since r²SCAN misplaces such a shell. Much of the conduction-band bottom lies on La, whose 4f levels r²SCAN misplaces, so the defect's levels are less sure than usual.", "At a charge of 0 the electron settles deeply on Zr, whose empty d levels r²SCAN may put far too low, so that charge's energy and levels aren't settled. That charge may be the lowest in mid-gap, so the energy there isn't settled.", "These numbers aren't settled, and are only for information. The charges that came out stable are +1, 0 and −1. With the Fermi level at the valence-band top, the formation energy came out at 1.65 eV at a charge of 0. A localised carrier's energy is from an orbital of the distorted cell without it, and moves with its band edge from r²SCAN to HSE06. Counted from the valence-band top, the runs put the level (+1/0) at 1.36 eV and the level (0/−1) at 2.09 eV. In mid-gap the formation energy came out at 1.49 eV."], "on_the_method": {"known_error": "Twenty donors' levels were 0.15 eV from measured ones on average, but the seven deeper than 0.1 eV were 0.4 off and the worst 1.4; formation energies were 0.5 eV off for Schottky and Frenkel pairs, nearly all in halides, and a like calculation of neutral oxygen vacancies was 0.8 eV off."}}, "run_times": {"this_property": ["Our DFT code, r²SCAN single point (8 atoms, 64 k-points): 4 s on 4 vCPUs (AMD EPYC).", "Our DFT code, HSE06 single point with band energies (8 atoms, 64 k-points, bands at 2 k-points): 66 s on 16 vCPUs (Intel Xeon).", "Our DFT code, r²SCAN single point with band energies (8 atoms, 147 k-points, bands at 4 k-points): 6 s on 4 vCPUs (AMD EPYC).", "Our DFT code, r²SCAN DFPT Γ-point phonons, permittivity and Born charges with their ground state (8 atoms, 100 k-points, further k-points of its own for the field's response): 32 s on 16 vCPUs (AMD EPYC).", "pydefect, finite-size charge corrections, 16 runs: 2 to 5 s each on 4 vCPUs, summing to 54 s.", "Its runs, timed or not, include those on the perfect crystal, and any on an element, but not those behind its hull of competing phases."]}}